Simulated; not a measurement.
{"formula": "La3MnWO6S3", "space_group": "P6_3/m", "property": "Bader charges", "method": {"name": "r²SCAN, with Bader's analysis of the density", "program": "our DFT code", "known_error": "In our tests on over 100 crystals, our DFT code's and VASP's mean charges of an element differed by 0.01 e in the median, and by about 0.3 e at most, in perchlorates, where our DFT code's match a calculation with all the electrons."}, "notes": ["A Bader charge is not an oxidation state: in a salt it's usually smaller, and in an alloy it also counts how the atoms share the space.", "Our own script averages the atoms' charges, and gives any maximum of the density on a bond between two like atoms of a non-metal or metalloid to those atoms.", "The values leave out spin–orbit coupling.", "The remaining notes are on the crystal's structure and ground state.", "r²SCAN can choose the wrong magnetic order, or give one to a crystal that really has none."], "caution": "The crystal's structure or ground state is in some doubt; see the notes after the results.", "values": {"mean_charges_e": {"La": 2.15, "Mn": 1.29, "W": 3.06, "O": -1.24, "S": -1.11}, "mean_basin_volumes_Å3": {"La": 18.1, "Mn": 9.1, "W": 9.2, "O": 12.4, "S": 22.8}}, "structure": {"cell": {"a": 9.466, "c": 5.554}, "sites": [["La", "6h", 0.4081, 0.0888, 0.25], ["Mn", "2b", 0, 0, 0], ["W", "2c", "1/3", "2/3", 0.25], ["O", "12i", 0.1631, 0.5288, 0.0267], ["S", "6h", 0.0447, 0.8179, 0.25]], "relaxed_in": "r²SCAN", "starting_structure": "a calculated one from the Alexandria database"}, "ground_state": {"method": "r²SCAN", "program": "our DFT code", "energy_above_hull_meV_per_atom": 0, "magnetic_order": "antiferromagnetic"}, "notes_on_the_results": {"notes": ["The remaining notes are on the crystal's structure and ground state.", "Without a U, the gap in r²SCAN of a compound with moments on an open d shell can be several times too narrow."]}, "run_times": {"this_property": ["Our DFT code, r²SCAN single point with Bader charges (56 atoms, 180 k-points, spin-polarised): 28 min on 16 vCPUs (AMD EPYC)."]}}